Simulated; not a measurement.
{"formula": "RbCuHfTe2Se", "space_group": "Cmcm", "property": "relaxed structure and formation energy", "method": {"name": "r²SCAN+rVV10", "program": "dft"}, "notes": ["A learned potential took the relaxation's first steps, and DFT finished it. No distortion of lower symmetry was looked for, except any that an order of spins or orbitals brings, so the crystal may be unstable against one.", "The values with spin–orbit coupling rest on a further run, with no atom moved. All the others leave it out.", "The hull is built from a list of measured and predicted phases of these elements, in the same method. Most of those were relaxed by a learned potential and then loosely by DFT, which in a few left the potential's cell as it was.", "In our tests the cohesive energies of 22 transition metals missed by 0.4 eV per atom on average, and a compound carries its elements' errors in proportion.", "Our list of phases has no other structure of this formula, so none was compared.", "Its two gaps alone don't show whether spin–orbit coupling has inverted the bands.", "r²SCAN+rVV10 puts Cu's and Ag's filled d levels too high, so such a compound's gap is typically 0.6 to 1.1 eV too narrow, and can close."], "caution": "Some of these results are doubtful; see the notes after them.", "values": {"formation_energy_eV_per_atom": -1.027, "energy_above_hull_meV_per_atom": 8, "cohesive_energy_eV_per_atom": 4.25, "band_gap_eV": 0.16, "gap_is_direct": true, "least_direct_gap_eV": 0.16, "density_g_per_cm3": 6.61, "volume_Å3_per_atom": 27.72, "magnetic_order": "none", "formation_energy_with_spin_orbit_eV_per_atom": -1.021, "band_gap_with_spin_orbit_eV": 0.06, "least_direct_gap_with_spin_orbit_eV": 0.06, "dimensions_of_bonding": 3, "is_polar": false, "nearest_neighbours_Å": {"Cu–Se": 2.45, "Cu–Te": 2.57, "Hf–Se": 2.74, "Rb–Se": 3.49}, "neighbours": {"Rb": "2 Se at 3.49 Å and 6 Te (2 at 3.55 and 4 at 3.64 Å)", "Cu": "2 Se at 2.45 Å, 2 Te at 2.57 Å and 4 Hf at 3.34 Å [CuSe₂Te₂ tetrahedron]", "Hf": "2 Se at 2.74 Å, 4 Te at 2.89 Å and 4 Cu at 3.34 Å [HfSe₂Te₄ octahedron]", "Te": "1 Cu at 2.57 Å, 2 Hf at 2.89 Å and 3 Rb (1 at 3.55 and 2 at 3.64 Å)", "Se": "2 Cu at 2.45 Å (112° apart), 2 Hf at 2.74 Å and 2 Rb at 3.49 Å"}, "lowest_mixture_of_other_formulas": [{"formula": "RbCuHfTe3", "space_group": "P2_1/m", "share_of_atoms": 0.667, "formation_energy_eV_per_atom": -0.906, "structure_is_from": "OQMD"}, {"formula": "RbCuHfSe3", "space_group": "P2_1/m", "share_of_atoms": 0.333, "formation_energy_eV_per_atom": -1.295, "structure_is_from": "Alexandria"}], "energy_above_that_mixture_meV_per_atom": 8}, "structure": {"cell": {"a": 4.047, "b": 15.787, "c": 10.413}, "sites": [["Rb", "4c", 0, 0.2653, 0.25], ["Cu", "4c", 0, 0.5324, 0.25], ["Hf", "4a", 0, 0, 0], ["Te", "8f", 0, 0.3734, 0.549], ["Se", "4c", 0, 0.9454, 0.25]], "relaxed_in": "r²SCAN+rVV10", "before_relaxation": {"source": "a calculated one from the Open Quantum Materials Database", "space_group": "Cmcm", "cell": {"a": 4.079, "b": 16.343, "c": 10.426}, "sites": [["Rb", "4c", 0, 0.2597, 0.25], ["Cu", "4c", 0, 0.5298, 0.25], ["Hf", "4a", 0, 0, 0], ["Te", "8f", 0, 0.3773, 0.5479], ["Se", "4c", 0, 0.9451, 0.25]]}}, "notes_on_the_results": {"notes": ["With a gap as narrow as this crystal's, r²SCAN+rVV10 can put the wrong valley lowest, as it does in Ge.", "Through its 2 Te and 2 Se, Cu shares edges with 4 Hf, and corners with 2 Cu (Cu–Se–Cu 112°). Through its 4 Te and 2 Se, Hf shares edges with 4 Cu and 2 Hf, and corners with 2 Hf (Hf–Se–Hf 143°). That count leaves out Rb.", "The formation energy is relative to bcc Rb, fcc Cu, hcp Hf, trigonal Te and trigonal Se.", "No moments survive from a start with parallel spins.", "The band gap is direct, at Γ."], "on_the_method": {"known_error": "On compounds with a large volume per atom in our tests, it missed measured formation enthalpies by 0.06 eV per atom and volumes by 1.7% on average. Its competing phases and elements may have used any of our builds. Put on one zero, their energies agreed within 0.13 meV per atom in nine of ten, but about one magnetic run in fifty ended in another state."}}, "run_times": {"relaxation_and_ground_state": ["The learned potential PET-MAD, first guess at the structure, which DFT may not use (12 atoms): 16 s on 4 vCPUs (AMD EPYC).", "r²SCAN+rVV10 single point, 6 runs (12 atoms): from 12 s (48 k-points, light settings) to 30 s (160 k-points) on 4 vCPUs (Intel Xeon), summing to 2.1 min.", "r²SCAN+rVV10 relaxation (12 atoms, 81 k-points, 6 steps): 26 s on 16 vCPUs (Intel Xeon).", "r²SCAN+rVV10 single point with band energies (12 atoms, 80 k-points, bands at 99 k-points): 17 s on 16 vCPUs (Intel Xeon).", "r²SCAN+rVV10 single point with band energies (12 atoms, 80 k-points, bands at 8 k-points): 22 s on 4 vCPUs (Intel Xeon).", "r²SCAN+rVV10+SOC single point with band energies, 2 runs (12 atoms, 48 k-points): 19 s (bands at 9 k-points) and 29 s (with a search for the band edges over many further k-points) on 16 vCPUs (Intel Xeon).", "Together these used 35 vCPU-minutes."]}}